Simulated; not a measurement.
{"formula": "Y4Sc", "space_group": "I4/mmm", "property": "a calculation that gave no result", "of": {"calculation": "magnetocrystalline anisotropy", "settings": {"functional": "r2SCAN", "self-consistent": false}}, "method": {"name": "magnetocrystalline anisotropy, for the crystal as relaxed in r²SCAN", "program": "dft"}, "notes": ["The remaining notes are on the crystal's structure and ground state.", "r²SCAN can give a metal moments that are too large, or that the real one lacks, and can choose the wrong order."], "structure": {"cell": {"a": 3.682, "c": 23.338}, "sites": [["Y", "4e", 0, 0, 0.1983], ["Y", "4e", 0, 0, 0.4041], ["Sc", "2a", 0, 0, 0]], "relaxed_in": "r²SCAN", "starting_structure": "a calculated one from the Alexandria database"}, "ground_state": {"method": "r²SCAN", "program": "dft", "energy_above_hull_meV_per_atom": 68, "magnetic_order": "ferromagnetic"}, "notes_on_the_results": {"notes": ["The anisotropy is not settled, since the spins' response to spin–orbit coupling could not be solved."]}, "run_times": {"this_calculation": ["r²SCAN single point with force-theorem magnetic anisotropy, stopped by an error, 2 runs (5 atoms, 288 k-points, spin-polarised): 24 to 42 s each on 16 vCPUs (AMD EPYC)."]}}